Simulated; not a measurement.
{"formula": "LiNbCoAl", "space_group": "F-43m", "property": "band gap", "method": {"name": "HSE06, without phonons or spin–orbit coupling, but for the values that name the coupling", "program": "dft", "known_error": "In our tests on eight compounds of Cr, Fe, Co or Ni without moments, HSE06's gap was always wider than the measured one, by 0.5 to 2.3 eV, about as much as it lay above plain r²SCAN's."}, "notes": ["HSE06's band edges were sought on its k-mesh, at points where the ground state's bands lie at or near their edges, and where its own levels pointed to a narrower gap. So a place that symmetry doesn't fix is usually taken from those bands, and is only rough.", "Coordinates of k are in the reciprocal axes of the conventional cell.", "The remaining notes are on the crystal's structure and ground state.", "r²SCAN puts the magnetic metals Cr, Fe and Co too low in energy beside many of their compounds, so one that has been made can seem unstable, most of all where that element is among its competing phases."], "structure": {"cell": {"a": 5.918}, "sites": [["Li", "4a", 0, 0, 0], ["Nb", "4c", 0.25, 0.25, 0.25], ["Co", "4b", 0.5, 0.5, 0.5], ["Al", "4d", 0.75, 0.75, 0.75]], "relaxed_in": "r²SCAN", "starting_structure": "a calculated one from the Open Quantum Materials Database"}, "values": {"band_gap_eV": 0.96, "gap_type": "indirect", "valence_top_at": "W", "conduction_bottom_at": "X", "least_direct_gap_eV": 1.57, "least_direct_gap_at": "near k = (1, 0.35, 0)", "band_gap_with_spin_orbit_eV": 0.92}, "ground_state": {"method": "r²SCAN", "program": "dft", "energy_above_hull_meV_per_atom": 25, "band_gap_eV": 0.69, "magnetic_order": "none"}, "notes_on_the_results": {"notes": ["The gap with spin–orbit coupling is HSE06's, less the 0.04 eV that the coupling takes from the gap in r²SCAN on this structure."]}, "run_times": {"this_property": ["HSE06 single point with band energies (4 atoms, 7×7×7 k-mesh, bands at 5 k-points): 13 s on 16 vCPUs (Intel Xeon).", "r²SCAN+SOC single point with band energies (4 atoms, 7×7×7 k-mesh, with a search for the band edges over many further k-points): 11 s on 4 vCPUs (Intel Xeon).", "Together these used 4.2 vCPU-minutes.", "Of these, the runs added for a study of the band edges with spin–orbit coupling (methods run: r²SCAN+SOC) used 44 vCPU-seconds.", "A calculation may also rest on runs that weren't added for it."]}}